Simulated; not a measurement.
{"formula": "Sn2(SO4)F2·H2O", "space_group": "P2_1/c", "property": "electric field gradients and quadrupole couplings", "method": {"name": "r²SCAN+rVV10", "program": "dft", "known_error": "In our tests on 74 crystals, 83 quadrupole couplings of various elements lay typically 10% from the measured ones, and within 25% four times in five, though small ones can be far off."}, "notes": ["The gradients are for atoms at rest. Vzz is the tensor's principal value of largest size. A coupling is the size of eQVzz/h, for the isotope's tabulated quadrupole moment Q (Stone, IAEA, INDC(NDS)-0833, 2021). A site's number counts its element's sites in the structure's order.", "Spin–orbit coupling is left out, which can move the gradients at and beside Sn. In our tests it moved some heavy elements' by next to nothing, and Bi's in Bi₂Se₃ by over half.", "Our tests had no ²H. Where water or a CH₃, NH₃ or NH₄ group turns, a measured coupling is an average, and can be far smaller.", "The remaining notes are on the crystal's structure and ground state.", "The gap in r²SCAN+rVV10 is typically 20 to 30% too narrow, by our tests."], "caution": "Some of these results are doubtful; see the notes after them.", "structure": {"cell": {"a": 6.911, "b": 12.603, "c": 7.169, "beta": 90.5}, "sites": [["Sn", "4e", 0.1708, 0.1801, 0.1609], ["Sn", "4e", 0.2603, 0.0166, 0.6735], ["H", "4e", 0.4415, 0.6803, 0.452], ["H", "4e", 0.446, 0.732, 0.2512], ["S", "4e", 0.2582, 0.5857, 0.7312], ["O", "4e", 0.081, 0.5906, 0.8421], ["O", "4e", 0.2485, 0.0024, 0.0933], ["O", "4e", 0.2924, 0.6863, 0.6309], ["O", "4e", 0.4222, 0.566, 0.8652], ["O", "4e", 0.4864, 0.1806, 0.1671], ["F", "4e", 0.2418, 0.1333, 0.4589], ["F", "4e", 0.2697, 0.1627, 0.8374]], "relaxed_in": "r²SCAN+rVV10", "starting_structure": "a calculated one from the Materials Project"}, "values": {"sites": {"Sn1": {"Vzz_1e21_V_per_m2": -20.5, "asymmetry": 0.1}, "Sn2": {"Vzz_1e21_V_per_m2": -18.9, "asymmetry": 0.06}, "H1": {"Vzz_1e21_V_per_m2": 2.96, "asymmetry": 0.13, "isotope": "2H", "quadrupole_coupling_size_MHz": 0.205, "highest_NQR_line_MHz": 0.16}, "H2": {"Vzz_1e21_V_per_m2": 3.14, "asymmetry": 0.13, "isotope": "2H", "quadrupole_coupling_size_MHz": 0.217, "highest_NQR_line_MHz": 0.169}, "S": {"Vzz_1e21_V_per_m2": 1.6, "asymmetry": 0.92, "isotope": "33S", "quadrupole_coupling_size_MHz": 2.68, "highest_NQR_line_MHz": 1.52}, "O1": {"Vzz_1e21_V_per_m2": 13.1, "asymmetry": 0.04, "Vzz_axis": "towards a neighbouring S", "isotope": "17O", "quadrupole_coupling_size_MHz": 8.13, "highest_NQR_line_MHz": 2.44}, "O2": {"Vzz_1e21_V_per_m2": 13.3, "asymmetry": 0.24, "Vzz_axis": "towards a neighbouring S", "isotope": "17O", "quadrupole_coupling_size_MHz": 8.26, "highest_NQR_line_MHz": 2.45}, "O3": {"Vzz_1e21_V_per_m2": 13.2, "asymmetry": 0.05, "Vzz_axis": "towards a neighbouring S", "isotope": "17O", "quadrupole_coupling_size_MHz": 8.17, "highest_NQR_line_MHz": 2.45}, "O4": {"Vzz_1e21_V_per_m2": 13.6, "asymmetry": 0.29, "Vzz_axis": "towards a neighbouring S", "isotope": "17O", "quadrupole_coupling_size_MHz": 8.45, "highest_NQR_line_MHz": 2.49}, "O5": {"Vzz_1e21_V_per_m2": -12.8, "asymmetry": 0.52, "Vzz_axis": "at 81° to the line to its nearest atom, an H", "isotope": "17O", "quadrupole_coupling_size_MHz": 7.91, "highest_NQR_line_MHz": 2.26}, "F1": {"Vzz_1e21_V_per_m2": 9.91, "asymmetry": 0.49}, "F2": {"Vzz_1e21_V_per_m2": -5.96, "asymmetry": 0.84}}}, "ground_state": {"method": "r²SCAN+rVV10", "program": "dft", "energy_above_hull_meV_per_atom": 81, "magnetic_order": "none"}, "notes_on_the_results": {"notes": ["By Löwdin's projections, O2's p orbital along the axis of Vzz holds 1.44 electrons, and the two across it 1.78 each on average; O3's p orbital along the axis of Vzz holds 1.44 electrons, and the two across it 1.77 each on average; O4's p orbital along the axis of Vzz holds 1.43 electrons, and the two across it 1.78 each on average. These counts move charge from anions to cations, so they compare only between sites with like neighbours, and to about 0.03 electron. In our tests such counts followed large changes of a gradient, but not always those of about 10%.", "Where the asymmetry is near 1, Vzz's sign and axis say little."]}, "run_times": {"this_property": ["r²SCAN+rVV10 single point with electric field gradients (48 atoms, 64 k-points): 18 s on 16 vCPUs (AMD EPYC).", "r²SCAN+rVV10 single point (48 atoms, 64 k-points): 72 s on 16 vCPUs (Intel Xeon).", "Together these used 24 vCPU-minutes."]}}